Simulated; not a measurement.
{"formula": "Zn2SnS4", "space_group": "I-42m", "property": "relaxed structure and formation energy", "method": {"name": "r²SCAN", "program": "dft", "known_error": "On compounds other than oxides and halides in our tests, it missed measured formation enthalpies by 0.06 eV per atom and volumes by 1.6% on average. Its competing phases and elements may have used any of our builds. Put on one zero, their energies agreed within 0.13 meV per atom in nine of ten, but about one magnetic run in fifty ended in another state."}, "notes": ["A learned potential took the relaxation's first steps, and DFT finished it. No distortion of lower symmetry was looked for, except any that an order of spins or orbitals brings, so the crystal may be unstable against one.", "The values with spin–orbit coupling rest on a further run, with no atom moved. All the others leave it out.", "The hull is built from a list of measured and predicted phases of these elements, in the same method. Most of those were relaxed by a learned potential and then loosely by DFT, which in a few left the potential's cell as it was.", "The formation energy is relative to hcp Zn, grey Sn and orthorhombic S₈.", "Our list of phases has no other structure of this formula, so none was compared.", "The gap in r²SCAN is typically 20 to 30% too narrow, by our tests."], "structure": {"cell": {"a": 5.428, "c": 10.711}, "sites": [["Zn", "4d", 0, 0.5, 0.25], ["Sn", "2a", 0, 0, 0], ["S", "8i", 0.2385, 0.2385, 0.3752]], "relaxed_in": "r²SCAN", "before_relaxation": {"source": "a calculated one, made by putting other elements into a structure from the Materials Project or the Crystallography Open Database and relaxing it with the learned potential PET-OMat", "space_group": "I-42m", "cell": {"a": 5.515, "c": 10.728}, "sites": [["Zn", "4d", 0, 0.5, 0.25], ["Sn", "2a", 0, 0, 0], ["S", "8i", 0.2393, 0.2393, 0.3754]]}}, "values": {"formation_energy_eV_per_atom": -0.729, "energy_above_hull_meV_per_atom": 42, "cohesive_energy_eV_per_atom": 3.3, "band_gap_eV": 2.18, "gap_is_direct": true, "least_direct_gap_eV": 2.18, "density_g_per_cm3": 3.97, "volume_Å3_per_atom": 22.54, "magnetic_order": "none", "formation_energy_with_spin_orbit_eV_per_atom": -0.728, "band_gap_with_spin_orbit_eV": 2.17, "least_direct_gap_with_spin_orbit_eV": 2.17, "dimensions_of_bonding": 3, "is_polar": false, "nearest_neighbours_Å": {"Zn–S": 2.34, "Sn–S": 2.41}, "neighbours": {"Zn": "4 S at 2.34 Å [ZnS₄ tetrahedron]", "Sn": "4 S at 2.41 Å [SnS₄ tetrahedron]", "S": "2 Zn at 2.34 Å and 1 Sn at 2.41 Å"}, "shortest_distances_of_other_pairs_Å": {"Zn–Sn": 3.81, "Zn–Zn": 3.84}, "lowest_mixture_of_other_formulas": [{"formula": "ZnS", "space_group": "F-43m", "share_of_atoms": 0.571, "formation_energy_eV_per_atom": -0.982, "structure_is_from": "the Materials Project"}, {"formula": "SnS2", "space_group": "P-3m1", "share_of_atoms": 0.429, "formation_energy_eV_per_atom": -0.492, "structure_is_from": "the Materials Project"}], "energy_above_that_mixture_meV_per_atom": 42}, "notes_on_the_results": {"notes": ["Through its 4 S, Zn shares corners with 4 Zn (Zn–S–Zn 110°) and 4 Sn. Through its 4 S, Sn shares corners with 8 Zn.", "The relaxed crystal is itself among the listed phases, one built by analogy.", "No moments survive from a start with parallel spins.", "The band gap is direct, at Γ."]}, "run_times": {"relaxation_and_ground_state": ["The learned potential PET-MAD, first guess at the structure, which DFT may not use (7 atoms): 8 s on 4 vCPUs (AMD EPYC).", "r²SCAN single point, 3 runs (7 atoms): from 8 s (36 k-points) to 9 s (245 k-points) on 4 vCPUs (Intel Xeon), summing to 26 s.", "r²SCAN relaxation (7 atoms, 75 k-points, 4 steps): 6 s on 4 vCPUs (AMD EPYC).", "r²SCAN single point with band energies, 2 runs (7 atoms, 75 k-points): 5 s (bands at 3 k-points) and 14 s (bands at 61 k-points) on 4 vCPUs (Intel Xeon).", "r²SCAN+SOC single point with band energies (7 atoms, 36 k-points, bands at 8 k-points): 12 s on 4 vCPUs (Intel Xeon 6975P-C).", "Together these used 4.7 vCPU-minutes."]}}